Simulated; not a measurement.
{"formula": "Zr2Zn3Al", "space_group": "Pmm2", "property": "electric field gradients and quadrupole couplings", "method": {"name": "r²SCAN", "program": "dft", "known_error": "In our tests on 74 crystals, 83 quadrupole couplings of various elements lay typically 10% from the measured ones, and within 25% four times in five, though small ones can be far off."}, "notes": ["The gradients are for atoms at rest. Vzz is the tensor's principal value of largest size. A coupling is the size of eQVzz/h, for the isotope's tabulated quadrupole moment Q (Stone, IAEA, INDC(NDS)-0833, 2021). A site's number counts its element's sites in the structure's order."], "caution": "Some of these results are doubtful; see the notes after them.", "values": {"sites": {"Zr1": {"Vzz_1e21_V_per_m2": -11.5, "asymmetry": 0.02, "isotope": "91Zr", "quadrupole_coupling_size_MHz": 49.1, "highest_NQR_line_MHz": 14.7}, "Zr2": {"Vzz_1e21_V_per_m2": -12.0, "asymmetry": 0.02, "isotope": "91Zr", "quadrupole_coupling_size_MHz": 51.0, "highest_NQR_line_MHz": 15.3}, "Zn1": {"Vzz_1e21_V_per_m2": 4.57, "asymmetry": 0.13, "isotope": "67Zn", "quadrupole_coupling_size_MHz": 13.5, "highest_NQR_line_MHz": 4.03}, "Zn2": {"Vzz_1e21_V_per_m2": 4.34, "asymmetry": 0.17, "isotope": "67Zn", "quadrupole_coupling_size_MHz": 12.8, "highest_NQR_line_MHz": 3.82}, "Zn3": {"Vzz_1e21_V_per_m2": 4.86, "asymmetry": 0.21, "isotope": "67Zn", "quadrupole_coupling_size_MHz": 14.3, "highest_NQR_line_MHz": 4.26}, "Al": {"Vzz_1e21_V_per_m2": 2.25, "asymmetry": 0.11, "Vzz_axis": "along a", "isotope": "27Al", "quadrupole_coupling_size_MHz": 7.98, "highest_NQR_line_MHz": 2.39}}}, "structure": {"cell": {"a": 3.231, "b": 4.301, "c": 7.438}, "sites": [["Zr", "1a", 0, 0, 0], ["Zr", "1b", 0, 0.5, 0.4963], ["Zn", "1c", 0.5, 0, 0.3308], ["Zn", "1c", 0.5, 0, 0.662], ["Zn", "1d", 0.5, 0.5, 0.1673], ["Al", "1d", 0.5, 0.5, 0.8314]], "relaxed_in": "r²SCAN", "starting_structure": "a calculated one from the Alexandria database"}, "ground_state": {"method": "r²SCAN", "program": "dft", "energy_above_hull_meV_per_atom": 12, "magnetic_order": "none"}, "notes_on_the_results": {"notes": ["By Löwdin's projections, Al's p orbital along the axis of Vzz holds 0.84 electrons, and the two across it 1.05 each on average. These counts move charge from anions to cations, so they compare only between sites with like neighbours, and to about 0.03 electron. In our tests such counts followed large changes of a gradient, but not always those of about 10%.", "At Zr1, Zr2, Zn1, Zn2 and Zn3, a coarser mesh of k-points may change the gradient by up to a quarter, or by 0.04 × 10²¹ V/m² where it is small."]}, "run_times": {"this_property": ["r²SCAN single point with electric field gradients (6 atoms, 3,744 k-points): 26 s on 16 vCPUs (AMD EPYC).", "r²SCAN single point with electric field gradients (6 atoms, 1,792 k-points): 49 s on 4 vCPUs (AMD EPYC).", "r²SCAN single point (6 atoms, 880 k-points): 33 s on 4 vCPUs (AMD EPYC).", "Together these used 12 vCPU-minutes."]}}